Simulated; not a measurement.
{"material": "amorphous SiO₂/largely crystalline HfO₂ with an oxide layer of 50% Ca and 50% Nb, at 3.6×10¹⁴ cations/cm²", "family": "thinner and thicker dipole layers between amorphous silica and largely crystalline hafnia", "design": {"dopant": "Ca", "codopant": "Nb", "share": 50, "cations": 4}, "added_cations_1e14_per_cm2": {"Ca": 1.81, "Nb": 1.81}, "method": "Learned potentials made this structure. NEP89 quenched the two films, and PET-MAD relaxed them, and then, with every mass set to 25 u, melted the middle of the stack at 5000 K, held it at 3200 K for 4.5 ps, cooled it to 1400 K in 9 ps and then to 100 K, and relaxed it. r²SCAN at 500 eV (PAW, Γ point, dipole correction) then relaxed it for up to 12 steps, towards 0.12 eV/Å. Atoms tagged 0 stayed where the potentials put them, and those tagged 2 moved as one body. The undoped stacks' and crystalline oxides' values were calculated beforehand in the DFT code, with the same PAW files. A threshold shift is the vacuum step of a blank, which is the same stack with a layer of HfO₂, less this stack's. The blank's layer has as many cations as this one. What HSE06 adds to the blank is taken from a blank with eight. No cell was tested for whether bonds still join the silica to the hafnia.", "check_against_measurements": "At this dose the method failed its check. With La, Al and Y, mean shifts from the blank were 0.165 V off, where predicting no shift gives 0.166, though the three came out in the measured order. From the stack with no layer, which wasn't the check's zero, they were 0.05 V off. The measured values were interpolated or scaled from other doses, and the other elements and quantities are unchecked at this one. No measured shift was compared for Ca. No measured shift was compared for Nb.", "limits": "There is no silicon channel, gate metal or fixed charge, and the layer was put at the interface by hand. The potentials have no explicit long-range electrostatics. PET-MAD's energies favour large dipoles more than r²SCAN's do, so it probably exaggerates differences between layers. The slab's free faces can set its gap. The melt's height is fixed by an assumed volume for each oxide, which the added thickness mostly repeats.", "note": "This is one small glass. Its step scatters from glass to glass by 0.6 to 1.2 V, depending on the layer, so only the mean of many is a prediction. A state's shares are as the DFT code divides it among the atoms, and another division would give other shares.", "zero_of_the_shifts": "The blank only adds HfO₂ to HfO₂, which should shift nothing, yet its vacuum step lies 0.21 ± 0.05 V from that of the stack with no layer, for an unknown cause. So the zero of these shifts is unsure by about that much, and those from the blank were mostly more negative than the measured ones.", "threshold_shift_of_all_cells_V": {"mean": -0.224, "standard_error": 0.067, "cells": 128, "mean_from_the_stack_with_no_layer": -0.011}, "r2SCAN": {"vacuum_step_hafnia_less_silica_eV": -0.72, "slab_gap_eV": 3.676, "highest_filled_state_shares": {"Si": 0.0, "O": 0.95, "Hf": 0.05, "Ca": 0.0, "Nb": 0.0}, "lowest_empty_state_shares": {"Si": 0.02, "O": 0.33, "Hf": 0.02, "Ca": 0.01, "Nb": 0.61}, "threshold_shift_V": -0.882, "largest_force_left_eV_per_angstrom": 0.103, "dopants": {"Ca": {"effective_coordination_number": 4.82, "oxygen_bond_angstrom": 2.367, "share_of_its_oxygens_on_Si": 0.55, "share_of_its_oxygens_on_Hf": 0.64}, "Nb": {"effective_coordination_number": 4.24, "oxygen_bond_angstrom": 1.89, "share_of_its_oxygens_on_Si": 0.44, "share_of_its_oxygens_on_Hf": 0.44}}, "Si_O_Si_bridges": 44, "oxygens_on_one_Si": 8, "O_O_bonds": 0}, "structure_from_the_learned_potentials": {"cell_angstrom": [10.5, 10.5, 28.0], "elements": "Si Si O O Si O O Si O Si Si Si O O O O Si Si O O O O Si O O O O O Si O Si O O O O O Si O Si O Si O O O O O O O O O Si O Si Si Si Si O Si O O O O O Si Si O O O O O O Si O O O O O O Hf O O O O O Hf O O Hf O Hf O O Hf O O O Hf Hf O Hf Hf O O Hf O O O O Hf Hf O Hf Hf Hf O O O O Hf O O O O O O O Hf O Hf Hf O O Hf O O O O Hf Hf Hf O Hf O O O O O O Ca O Nb Ca Nb O O", "tags": "10011110111001011101001010100101101010011100011111101000111000010011101011221221211222222111112112122221121222212121111222111111212221212121112211111111111", "positions_angstrom": [[6.285, 6.427, 12.632], [10.06, 7.42, 6.393], [2.42, 7.739, 7.532], [3.654, 7.974, 9.856], [7.683, 2.511, 14.576], [0.844, 3.462, 9.668], [5.98, 7.265, 11.248], [6.4, 3.985, 6.94], [7.076, 1.129, 10.789], [3.29, 1.63, 12.04], [7.59, 0.747, 12.25], [7.18, 6.887, 6.087], [9.618, 8.591, 7.445], [4.485, 2.655, 11.685], [2.889, 2.609, 8.456], [0.599, 9.843, 10.284], [10.34, 3.798, 10.9], [7.764, 4.422, 9.687], [6.654, 5.325, 5.997], [10.284, 5.39, 11.382], [2.307, 5.9, 5.736], [6.117, 7.909, 5.356], [5.078, 4.083, 11.239], [0.992, 3.598, 6.93], [4.08, 4.538, 10.056], [8.722, 7.001, 5.527], [9.536, 7.966, 11.297], [6.251, 1.048, 8.503], [8.091, 9.01, 7.81], [5.299, 5.124, 12.483], [3.432, 8.661, 8.382], [2.529, 0.997, 10.726], [0.555, 9.456, 12.957], [0.709, 1.144, 8.377], [6.506, 3.979, 10.553], [4.889, 4.062, 7.509], [9.036, 6.436, 11.238], [2.571, 5.163, 8.21], [4.986, 8.916, 5.981], [8.925, 8.398, 14.59], [1.676, 0.274, 9.47], [9.323, 2.456, 14.677], [0.806, 8.001, 5.489], [0.138, 6.085, 7.154], [6.625, 2.439, 6.358], [6.585, 10.105, 12.862], [8.916, 3.443, 10.226], [7.939, 6.13, 12.471], [0.072, 2.976, 12.269], [8.234, 5.976, 9.91], [4.823, 8.351, 10.911], [2.778, 10.134, 8.374], [10.182, 9.449, 11.591], [1.266, 2.675, 8.264], [3.678, 4.028, 8.576], [6.469, 0.862, 6.879], [4.309, 8.658, 12.417], [5.061, 9.799, 13.303], [10.41, 4.536, 18.503], [7.447, 4.266, 8.139], [7.717, 10.283, 6.822], [4.834, 8.659, 7.588], [3.55, 8.438, 5.295], [6.628, 0.071, 9.707], [1.484, 5.181, 6.984], [7.299, 7.582, 7.572], [2.371, 2.273, 13.195], [7.813, 9.525, 9.311], [9.032, 0.039, 12.008], [5.354, 0.035, 5.954], [5.386, 9.723, 10.268], [2.321, 7.546, 5.917], [10.399, 7.646, 18.033], [7.187, 3.978, 15.06], [3.648, 4.29, 22.654], [6.093, 7.784, 22.702], [7.693, 0.626, 18.944], [6.412, 6.033, 20.89], [7.529, 0.785, 21.17], [2.52, 3.993, 18.983], [3.692, 6.029, 20.694], [7.526, 2.177, 12.978], [5.15, 7.894, 19.121], [8.946, 9.532, 20.693], [7.53, 4.284, 21.176], [8.9, 7.785, 22.651], [3.646, 0.785, 22.645], [2.281, 7.782, 21.172], [6.088, 0.78, 22.695], [1.482, 4.086, 17.251], [10.044, 9.947, 16.703], [10.201, 0.71, 18.913], [8.885, 9.502, 18.46], [5.073, 4.394, 18.671], [8.894, 0.787, 22.646], [1.041, 0.84, 15.052], [1.717, 7.764, 17.138], [10.194, 6.032, 22.279], [2.514, 7.792, 19.049], [2.281, 4.284, 21.176], [4.946, 9.53, 22.273], [6.411, 2.535, 20.888], [1.166, 9.533, 20.892], [6.654, 4.312, 17.229], [2.675, 2.353, 16.943], [6.092, 4.28, 22.705], [7.824, 4.348, 19.04], [8.94, 2.538, 20.694], [4.943, 6.031, 22.281], [2.278, 0.784, 21.174], [3.691, 2.54, 20.695], [9.114, 6.143, 18.583], [7.533, 7.782, 21.175], [3.986, 2.549, 18.536], [1.162, 6.032, 20.885], [1.037, 7.904, 15.238], [4.028, 8.01, 16.925], [2.461, 5.898, 17.108], [9.298, 2.686, 18.64], [8.898, 4.29, 22.651], [3.694, 9.53, 20.689], [1.161, 2.533, 20.884], [2.519, 0.823, 19.076], [5.659, 6.109, 16.878], [5.397, 2.629, 16.967], [7.057, 9.334, 16.962], [1.099, 0.784, 17.499], [7.986, 7.798, 19.078], [10.193, 9.532, 22.281], [4.227, 6.282, 18.485], [0.843, 7.78, 22.701], [0.837, 0.784, 22.703], [4.943, 2.533, 22.28], [7.93, 2.57, 17.254], [0.841, 4.28, 22.702], [6.972, 1.209, 15.216], [3.65, 7.783, 22.644], [3.896, 9.399, 18.633], [10.192, 2.533, 22.278], [5.811, 7.985, 16.025], [8.254, 5.748, 16.866], [6.651, 0.953, 17.159], [6.417, 9.531, 20.882], [8.94, 6.035, 20.693], [4.922, 0.556, 18.177], [1.102, 4.009, 15.104], [4.92, 9.526, 14.884], [4.08, 0.569, 13.026], [8.496, 6.0, 14.732], [2.37, 9.748, 17.038], [0.616, 2.555, 14.113], [3.394, 0.897, 15.258], [10.433, 9.3, 14.817], [0.146, 2.517, 17.146], [6.236, 7.053, 14.14]]}, "structure_after_r2SCAN": {"cell_angstrom": [10.5, 10.5, 28.0], "elements": "Si Si O O Si O O Si O Si Si Si O O O O Si Si O O O O Si O O O O O Si O Si O O O O O Si O Si O Si O O O O O O O O O Si O Si Si Si Si O Si O O O O O Si Si O O O O O O Si O O O O O O Hf O O O O O Hf O O Hf O Hf O O Hf O O O Hf Hf O Hf Hf O O Hf O O O O Hf Hf O Hf Hf Hf O O O O Hf O O O O O O O Hf O Hf Hf O O Hf O O O O Hf Hf Hf O Hf O O O O O O Ca O Nb Ca Nb O O", "tags": "10011110111001011101001010100101101010011100011111101000111000010011101011221221211222222111112112122221121222212121111222111111212221212121112211111111111", "positions_angstrom": [[6.315, 6.348, 12.568], [10.06, 7.42, 6.393], [2.42, 7.739, 7.532], [3.648, 7.94, 9.839], [7.757, 2.326, 14.516], [0.861, 3.464, 9.658], [6.004, 7.183, 11.178], [6.4, 3.985, 6.94], [7.085, 1.068, 10.777], [3.369, 1.528, 12.004], [7.657, 0.627, 12.197], [7.18, 6.887, 6.087], [9.618, 8.591, 7.445], [4.499, 2.602, 11.613], [2.889, 2.609, 8.456], [0.624, 9.766, 10.21], [10.368, 3.722, 10.913], [7.801, 4.358, 9.682], [6.654, 5.325, 5.997], [10.306, 5.306, 11.41], [2.307, 5.9, 5.736], [6.117, 7.909, 5.356], [5.098, 4.032, 11.21], [0.992, 3.598, 6.93], [4.104, 4.534, 10.044], [8.722, 7.001, 5.527], [9.576, 7.883, 11.23], [6.251, 1.048, 8.503], [8.091, 9.01, 7.81], [5.31, 5.06, 12.46], [3.432, 8.661, 8.382], [2.542, 0.936, 10.714], [0.646, 9.328, 12.862], [0.709, 1.144, 8.377], [6.535, 3.937, 10.543], [4.889, 4.062, 7.509], [9.077, 6.359, 11.203], [2.571, 5.163, 8.21], [4.986, 8.916, 5.981], [9.032, 8.124, 14.438], [1.676, 0.254, 9.455], [9.393, 2.301, 14.61], [0.806, 8.001, 5.489], [0.138, 6.085, 7.154], [6.625, 2.439, 6.358], [6.694, 9.933, 12.78], [8.942, 3.37, 10.23], [7.957, 6.031, 12.4], [0.169, 2.866, 12.238], [8.306, 5.904, 9.863], [4.844, 8.28, 10.877], [2.778, 10.134, 8.374], [10.242, 9.352, 11.528], [1.266, 2.675, 8.264], [3.678, 4.028, 8.576], [6.469, 0.862, 6.879], [4.365, 8.556, 12.399], [5.172, 9.682, 13.262], [10.51, 4.295, 18.391], [7.447, 4.266, 8.139], [7.717, 10.283, 6.822], [4.834, 8.659, 7.588], [3.55, 8.438, 5.295], [6.616, 0.037, 9.689], [1.484, 5.181, 6.984], [7.299, 7.582, 7.572], [2.471, 2.107, 13.202], [7.82, 9.51, 9.307], [9.106, -0.051, 11.935], [5.354, 0.035, 5.954], [5.385, 9.664, 10.23], [2.321, 7.546, 5.917], [10.503, 7.395, 17.888], [7.225, 3.786, 14.969], [3.767, 4.03, 22.513], [6.212, 7.525, 22.561], [7.808, 0.421, 18.808], [6.532, 5.773, 20.749], [7.649, 0.525, 21.029], [2.639, 3.764, 18.871], [3.811, 5.77, 20.553], [7.596, 2.058, 12.915], [5.265, 7.673, 18.896], [9.066, 9.272, 20.552], [7.65, 4.024, 21.035], [9.02, 7.525, 22.51], [3.766, 0.526, 22.504], [2.4, 7.522, 21.031], [6.207, 0.52, 22.554], [1.579, 3.864, 17.17], [10.128, 9.695, 16.557], [10.296, 0.442, 18.769], [8.97, 9.246, 18.316], [5.176, 4.156, 18.538], [9.014, 0.527, 22.505], [1.124, 0.658, 14.975], [1.828, 7.51, 16.989], [10.314, 5.772, 22.138], [2.622, 7.538, 18.909], [2.401, 4.024, 21.035], [5.065, 9.27, 22.132], [6.531, 2.275, 20.747], [1.286, 9.273, 20.751], [6.743, 4.091, 17.107], [2.772, 2.139, 16.834], [6.211, 4.02, 22.564], [7.929, 4.094, 18.897], [9.059, 2.278, 20.553], [5.063, 5.771, 22.14], [2.397, 0.525, 21.033], [3.81, 2.281, 20.554], [9.225, 5.9, 18.454], [7.652, 7.522, 21.034], [4.094, 2.308, 18.412], [1.282, 5.772, 20.744], [1.122, 7.638, 15.099], [4.077, 7.778, 16.757], [2.58, 5.648, 16.984], [9.371, 2.423, 18.5], [9.018, 4.03, 22.51], [3.814, 9.27, 20.548], [1.28, 2.273, 20.743], [2.619, 0.571, 18.934], [5.759, 5.888, 16.75], [5.488, 2.387, 16.838], [7.189, 9.122, 16.855], [1.184, 0.543, 17.365], [8.091, 7.544, 18.939], [10.313, 9.272, 22.14], [4.313, 6.04, 18.355], [0.962, 7.52, 22.56], [0.956, 0.525, 22.562], [5.062, 2.273, 22.139], [8.027, 2.335, 17.09], [0.961, 4.021, 22.561], [7.074, 0.986, 15.097], [3.77, 7.524, 22.503], [3.962, 9.175, 18.489], [10.312, 2.273, 22.137], [5.886, 7.78, 15.966], [8.368, 5.506, 16.735], [6.743, 0.715, 17.039], [6.536, 9.271, 20.741], [9.06, 5.775, 20.552], [5.028, 0.32, 18.072], [1.159, 3.854, 15.038], [5.03, 9.424, 14.843], [4.246, 0.48, 12.924], [8.622, 5.744, 14.618], [2.44, 9.497, 16.909], [0.694, 2.378, 14.084], [3.501, 0.778, 15.148], [10.518, 9.043, 14.706], [0.25, 2.284, 17.042], [6.288, 6.956, 14.073]]}, "run_times": ["melt and quench of 2 cells with the learned potential PET-MAD, 64 runs (155 atoms): 2,238 to 5,243 s each on 4 vCPUs (AMD EPYC, Intel Xeon).", "r²SCAN relaxation, 128 runs (155 atoms): 98 to 640 s each on 16 vCPUs (AMD EPYC, Intel Xeon).", "HSE06 single point, 4 runs (155 atoms): 400 to 647 s each on 16 vCPUs (AMD EPYC)."]}